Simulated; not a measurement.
{"material": "amorphous Si₈₈Zr₁₂ oxynitride with 78% N", "nominal_atomic_percent": {"N": 46.02, "O": 12.98, "Si": 36.08, "Zr": 4.92}, "how_its_cells_were_made": "The learned potential PET-MAD-S 1.6 cooled 6 melts of about 100 atoms (starting temperature 3700 to 4300 K) at 82 to 94 K/ps, with its pressure corrected to DFT's, to 45% of their starting temperature, and then to 300 K in a few ps. VASP, in r²SCAN+rVV10 without spin, then relaxed each glass's atoms and volume at 0 K. Springs kept the hot anions from pairing. So fast a quench leaves more disorder than a real glass has, and the composition may really crystallise or unmix.", "cell": "Number 4 of 6. One cell's values scatter about the glass's.", "atoms_in_the_cell": {"N": 46, "O": 13, "Si": 36, "Zr": 5}, "structure": {"method": "A learned potential's quench, last relaxed in r²SCAN+rVV10 by our DFT code.", "cubic_cell_side_angstrom": 10.394, "positions_angstrom": {"N": [[6.48, 5.75, 8.58], [1.93, 4.09, 5.98], [1.88, 10.16, 0.37], [7.88, 7.38, 2.69], [7.63, 8.1, 7.89], [2.76, 8.07, 2.36], [5.04, 7.99, 9.05], [2.5, 7.17, 7.64], [5.23, 7.64, 6.41], [3.37, 5.26, 3.92], [1.28, 0.64, 8.06], [1.05, 0.64, 2.76], [6.74, 10.13, 5.49], [5.88, 6.69, 1.06], [10.15, 3.4, 8.33], [5.91, 1.53, 0.47], [0.63, 5.8, 9.24], [5.1, 3.27, 8.56], [0.99, 4.39, 3.32], [9.27, 9.55, 6.64], [6.24, 5.38, 3.93], [2.94, 2.4, 4.04], [3.63, 10.32, 3.96], [9.28, 9.49, 1.53], [10.16, 4.24, 0.56], [4.72, 4.54, 6.37], [2.48, 3.73, 8.64], [5.4, 8.05, 3.71], [1.28, 2.13, 10.34], [7.3, 8.8, 0.16], [3.65, 1.85, 6.75], [8.53, 3.92, 2.81], [8.55, 6.56, 0.19], [8.86, 1.51, 6.68], [2.37, 7.77, 10.02], [1.24, 0.6, 5.47], [2.75, 7.81, 4.87], [7.11, 4.12, 0.51], [9.43, 3.99, 5.47], [3.87, 0.9, 9.29], [5.69, 3.01, 2.71], [4.53, 9.38, 0.87], [7.85, 7.6, 5.28], [8.29, 0.14, 8.94], [9.2, 0.48, 4.15], [7.12, 2.44, 4.76]], "O": [[8.85, 2.01, 0.59], [0.4, 6.76, 1.56], [6.22, 0.92, 7.67], [6.81, 0.46, 2.86], [10.13, 8.37, 9.13], [9.98, 6.83, 6.81], [3.99, 5.66, 9.47], [10.24, 8.49, 3.78], [3.31, 9.63, 6.84], [9.87, 6.13, 4.1], [7.35, 3.73, 7.12], [3.43, 1.39, 1.57], [4.25, 3.74, 0.63]], "Si": [[2.16, 0.87, 4.05], [0.88, 3.82, 9.59], [7.69, 0.19, 7.18], [2.8, 8.8, 0.86], [1.12, 7.41, 8.87], [4.47, 0.66, 0.49], [3.55, 7.12, 9.03], [10.07, 9.96, 2.95], [5.99, 4.39, 7.64], [7.53, 0.71, 4.28], [2.18, 0.82, 9.44], [6.94, 3.75, 3.54], [4.75, 5.31, 4.82], [5.72, 3.14, 1.04], [9.81, 4.45, 3.88], [5.63, 8.23, 0.25], [1.78, 1.16, 1.33], [8.93, 7.44, 3.98], [3.35, 8.04, 6.41], [6.29, 8.44, 5.2], [8.71, 3.58, 1.11], [6.99, 5.74, 10.33], [2.38, 0.56, 6.77], [9.93, 0.41, 5.73], [8.46, 7.99, 1.24], [8.51, 8.86, 9.14], [3.17, 3.57, 6.98], [2.29, 3.96, 4.28], [8.82, 7.93, 6.64], [4.83, 1.62, 8.06], [8.23, 2.96, 6.02], [6.25, 6.8, 2.81], [3.89, 4.07, 9.5], [10.15, 5.91, 0.34], [3.69, 8.62, 3.68], [6.11, 7.33, 7.91]], "Zr": [[0.28, 4.87, 7.0], [4.82, 1.63, 4.09], [7.6, 0.44, 0.86], [9.89, 1.5, 8.84], [1.6, 6.61, 3.34]]}}, "density": {"method": "The volume that VASP's r²SCAN+rVV10 gave after the learned potential's quench.", "known_error": "It was 4% from the measured density (root mean square) in 45 oxide glasses and dense films.", "g_per_cm3": 3.43}, "thermal_conductivity": {"method": "Calculated by the harmonic theory of Allen and Feldman, in r²SCAN+rVV10 without spin, by our plane-wave PAW DFT code. That relaxed the cell's atoms again at its volume, to 0.003 eV/Å, and found its force constants by perturbation theory, at 500 eV and Γ. They were interpolated to 4×4×4 wavevectors, with the long-ranged forces of the Born charges. A mode's diffusivity sums its couplings to the others by the heat flux, and we gave that sum's delta function a Gaussian's standard deviation of 1.7 meV, which is four spacings of the lower half of the modes. The modes have Bose–Einstein statistics, and the structure is frozen at every temperature. Anharmonicity, the long free paths of sound waves, any electrons' heat and a film's interfaces are left out.", "known_error": "It usually reads low, and it failed its check on films. For about 55 bulk oxide glasses at room temperature, it gave a median 0.8 of the measured value, and 0.65 to 1.1 for eight in ten. About a quarter of those were measured as diffusivities, which we multiplied by our own heat capacities. For 19 oxide and nitride films the median was 0.8 too, but that range was 0.5 to 1.6, and it predicted the changes between one laboratory's films no better than assuming none. In–Zn and In–Ga–Zn oxides read 0.45 to 0.75, and no oxide of Hf or Zr could be checked. Other temperatures are nearly unchecked, and the cold values can be much lower still, as Si₃N₄'s was at 100 K.", "cautions": ["Some of these results are doubtful; see the notes after them."], "at_300_k_w_per_m_k": 1.21, "along_x_y_and_z_at_300_k_w_per_m_k": [1.19, 1.14, 1.29], "by_temperature_w_per_m_k": {"100 K": 0.461, "150 K": 0.731, "200 K": 0.937, "250 K": 1.09, "300 K": 1.21, "400 K": 1.36, "500 K": 1.46, "600 K": 1.52}, "notes_on_the_results": {"cautions": ["In this cell, halving or doubling the Gaussian changes the value at 100 K by 12%."]}}, "dielectric_response": {"method": "Perturbation theory in r²SCAN+rVV10 by our DFT code, on a shifted 2×2×2 mesh, with the ions' part from the harmonic modes at Γ. One soft mode can dominate that part in a cell.", "known_error": "These weren't themselves checked against measurements. In 356 oxide cells both constants were a median 2% above those of a method in VASP, whose static constant erred by about 25% against measured oxides. That one was 1.6 to 1.8 times too high for five of nine films with much La or Zr, and only 0.4 to 0.6 of the four highest measured constants, those of Nb₂O₅, SrTa₂O₆, LaLuO₃ and a bismuth borate.", "electronic_dielectric_constant": 4.33, "static_dielectric_constant": 12.6, "mean_born_charges_e": {"N": -2.54, "O": -2.2, "Si": 3.37, "Zr": 4.88}}, "run_times": ["r²SCAN+rVV10 relaxation, perturbation theory with a field and Allen–Feldman sums in our DFT code (100 atoms): 353 s on 16 vCPUs (AMD EPYC)."]}